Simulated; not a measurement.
{"formula": "Ag2AlF5", "space_group": "Immm", "property": "quasiparticle band gap", "method": {"name": "G₀W₀ from r²SCAN with the DFT code's correction for the incomplete basis, without phonons or spin–orbit coupling, but for the values that name the coupling", "program": "The DFT code, with the basis correction from", "known_error": "In our tests on 29 compounds of Ag, G₀W₀ from r²SCAN with the basis correction and the self-energy's diagonal alone missed 16 measured band gaps by 0.2 eV on average (by 7% in the median) and by 0.4 at worst, and was too wide in 4 and too narrow in 12. It lay from 0.27 eV below to 0.70 eV above the 13 measured optical gaps, which excitons can lower, and differed from them by 9% in the median. Spin–orbit coupling was included in those tests."}, "notes": ["For the gap with spin–orbit coupling, each band edge is moved as the coupling moves it in r²SCAN.", "Excitons absorb light below this gap: in our calculations on halides by 0.1 eV in a network with a narrow gap, as in PbI₂, and by 0.5 to 2.3 eV where the gap is wide or the complexes are separate, as in NaCl, LiF and Cs₂TiBr₆.", "Coordinates of k are in the reciprocal axes of the conventional cell."], "values": {"band_gap_eV": 5.28, "gap_type": "indirect", "valence_top_at": "zone-boundary point k = (0, 0, 1)", "conduction_bottom_at": "Γ", "least_direct_gap_eV": 5.35, "least_direct_gap_at": "Γ", "numerical_error_eV": 0.37, "quasiparticle_weight_at_valence_top": 0.78, "quasiparticle_weight_at_conduction_bottom": 0.85, "gap_between_the_same_states_in_r²SCAN_eV": 2.0, "gap_between_the_same_states_with_bare_exchange_eV": 12.8, "band_gap_with_spin_orbit_eV": 5.23, "least_direct_gap_with_spin_orbit_eV": 5.3}, "structure": {"cell": {"a": 3.689, "b": 5.639, "c": 9.931}, "sites": [["Ag", "4i", 0, 0, 0.3527], ["Al", "2a", 0, 0, 0], ["F", "2b", 0, 0.5, 0.5], ["F", "8l", 0, 0.2247, 0.128]], "relaxed_in": "r²SCAN", "starting_structure": "a calculated one from the Alexandria database"}, "ground_state": {"method": "r²SCAN", "program": "dft", "energy_above_hull_meV_per_atom": 0, "band_gap_eV": 2.0, "magnetic_order": "none"}, "notes_on_the_results": {"notes": ["On 72 k-points, with the screening and the empty bands cut off at 100 eV, G₀W₀'s gap is an unconverged 4.35 eV between the final edge states. Extrapolating the mesh, from 32 and 72 points, changes that by −0.01 eV. The DFT code's own correction for the incomplete basis, taken from two further runs on that finer mesh, one without it and one with it and with the program's own choice of bands and screening cutoff, changes it by +0.93 eV. The numerical error is about ±0.37 eV, mostly from the basis. The basis's share of that error isn't measured for this crystal, but is taken as 40% of the correction, and at least 0.25 eV.", "G₀W₀ more than doubles r²SCAN's gap, so it depends more than usual on that start. In our tests on 14 such crystals (with an extrapolated basis), a start from HSE06 gave 0.1 to 1.3 eV more, with a median of 0.45.", "The compact d levels of Ag converge very slowly with the basis in GW, so where they form a band edge, the gap rests on the DFT code's correction for that basis, and may be off by a few tenths of an eV.", "As is usual, this G₀W₀ takes only the self-energy's diagonal, and linearises the quasiparticle equation. The weights Z are from the runs without the basis correction.", "The DFT code gives the quasiparticle levels and their correction for the basis, and our own scripts extrapolate them in k-points and interpolate them onto a denser mesh of k-points."]}, "run_times": {"this_property": ["G₀W₀@r²SCAN quasiparticle energies with their ground state, 2 runs (8 atoms, 273 bands, 100 eV screening cutoff): 16 s (32 k-points) and 39 s (72 k-points) on 4 vCPUs (Intel Xeon).", "r²SCAN single point with band energies (8 atoms, 96 k-points, bands at 24 k-points): 11 s on 4 vCPUs (Intel Xeon).", "G₀W₀@r²SCAN quasiparticle energies without the basis correction, with their ground state (8 atoms, 72 k-points, 273 bands, 100 eV screening cutoff): 1.7 min on 4 vCPUs (Intel Xeon).", "G₀W₀@r²SCAN quasiparticle energies with the basis correction, with their ground state (8 atoms, 72 k-points, 192 bands, 100 eV screening cutoff): 92 s on 4 vCPUs (Intel Xeon).", "r²SCAN+SOC single point with band energies (8 atoms, 96 k-points, with a search for the band edges over many further k-points): 10 s on 16 vCPUs (AMD EPYC).", "Together these used 20 vCPU-minutes."]}}